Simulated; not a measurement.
{"film": "amorphous In–Ga oxide (In:Ga = 1:2)", "defect": "an oxygen vacancy", "method": "Plane-wave PAW DFT in VASP 6.6.1, with the potentials In_d, Ga_d_GW, Zn, O and H, at 450 eV, in a periodic amorphous cell of about 72 metal atoms, made self-consistent at the one k-point (¼, ¼, ¼). Each run begins with a rough one in PBEsol, which in a charged cell gives a BRMIX warning, as it starts from neutral atoms. Every run is a single point at a structure that r²SCAN relaxed in our DFT code, in a cell that a learned potential had quenched. A defect's structure is a minimum from a search about one site. It needn't be the lowest there, nor its charge the stable one. The cell has one defect for about 100 O, and a uniform background cancels any charge. Its O are matched to the perfect film's by the least movement, which also names any vacant site, and a distance from the defect is from the nearest of that site and its H. The O K edge is the absorption of X-rays by one O's 1s electron, in the dipole approximation, as the mean of three polarisations. The cell is made self-consistent, without spin, with a whole 1s electron or half of one taken from that O and from the cell, in the meta-GGA r²SCAN or LAK. With that density held, the empty levels are found at four special k-points. A line's energy is its level, plus the cost in total energy of the whole hole in the same functional, plus one constant for each method, which puts crystalline ZnO's highest peak at 537.6 eV, the median of seven published spectra, which span 1.1 eV. Lines are Gaussians, 1 eV wide at half height, and there are no vibrations or excitations of a second electron. Everything is for 528 to 548 eV. The edge is where the cross-section first reaches 0.25 Mb, the mean energy is weighted by it, and a peak is a maximum that stands out by 3% of the highest. An initial-state shift is the depth of r²SCAN's 1s level with no hole, less the mean in the perfect cell. For that, the levels of the half of the atoms that lie furthest from the defect are aligned with the perfect cell's. The O is the hydroxyl's, or at a vacancy the one within 4 Å whose level the vacancy changes most, up or down. It's compared with the O at the same site of the perfect film. A film's spectrum would be the mean over all its O. In, Ga and Zn count as bonded to O within 2.65, 2.35 and 2.5 Å, and to H within 2.45, 2.2 and 2.25, and H to O within 1.3.", "film's_making": "The film is modelled by 8 cubic, periodic and stoichiometric cells of 180 atoms, with no surface and no hydrogen of their own. A learned potential cooled each from a melt, at 10 K/ps from 1,900 to 700 K, at no pressure. r²SCAN relaxed the cells to zero pressure, though a cube keeps a shear stress of about 1 GPa, and aged them: it put a vacancy (neutral, and +2) or a proton at each O, or a hydride beside each metal atom, relaxed, undid that and relaxed again, and kept any form that was over 0.04 eV lower with no O–O or metal–metal bond. A wider search can still find lower ones. A sputtered or ALD film isn't made so, and its structure may differ.", "known_errors": "At three sites in r²SCAN with a whole hole, a 3×3×3 mesh in place of the four k-points changed the cross-section by 1% on average, and moved the edge and peaks by at most 0.1 eV, though a faint peak can come or go. No larger cell was tried, and no second code has repeated a spectrum.", "lab_check": "Six measured peaks of crystalline β-Ga₂O₃, In₂O₃ and Mg(OH)₂ were compared with our nearest ones. On the scale that we had fixed beforehand, from the highest peaks of ZnO and MgO, r²SCAN's with a whole hole were 1.0 eV off on average, or 30% of the peaks' spacing, which misses our bar of 15%. That matched different peaks of MgO, so after seeing the spectra we set the scale here on ZnO alone. On it the miss is 0.5 eV (15%) with a whole hole in either functional, which is no fresh test. Half a hole does as well on the oxides, but gives no separate first peak in the hydroxide. The heights weren't checked, and we found no measured spectrum of a film like these or of a defect.", "series": "O K edges: oxygen vacancies in amorphous In–Ga oxide (In:Ga = 1:2)", "cell": {"name": "cell 4, site 100", "atoms_with_no_defect": "In24 Ga48 O108", "side_Å": 13.1, "film's_density_g/cm³": 5.82}, "charge": "0", "metals_about_the_vacant_site_in_the_perfect_film": "In2Ga", "atoms_within_4_Å_of_the_defect_or_described_below,_by_their_numbers_in_this_cell,_xyz_in_Å": "the vacant site: 0.00 0.00 0.00; In 13: 0.53 -1.59 0.59; Ga 38: 0.88 0.06 -1.57; In 4: -1.72 1.39 1.23; O 145: -0.14 1.72 2.36; O 137: -2.89 -0.26 0.75; O 102: 2.71 0.71 -1.45; O 90: 0.28 1.19 -2.96; O 140: -0.53 -2.12 2.37; O 84: 1.08 -1.17 -2.93; O 158: 0.46 -3.29 -0.74; O 149: -2.09 -1.77 -2.04; O 153: 1.93 2.91 0.58; O 98: 2.42 -2.30 1.26; Ga 67: 1.53 2.32 2.27; Ga 28: -3.23 -1.52 -0.56; O 177: -2.20 -3.03 0.11; O 164: -2.51 2.81 -0.04; Ga 39: 3.28 2.12 -0.36", "O": "atom 145", "is": "the most changed O within 4 Å", "neighbours_(and_how_many_O_each_metal_has)": "Ga at 1.78 Å (4 O), In at 1.97 Å (4 O)", "from_the_defect_Å": 2.92, "in_the_perfect_film": "Ga at 1.77 Å (4 O), In at 2.01 Å (5 O)", "moved_from_there_Å": 0.36, "initial-state_shift_in_r²SCAN_eV": -0.47, "of_which_the_change_from_the_perfect_film_eV": 0.49, "absorption_in_the_perfect_film": {"cross-section_in_Mb_at_every_0.5_eV_from_528_eV": {"r²SCAN, whole hole": "0.00 0.00 0.00 0.01 0.08 0.21 0.37 0.53 0.63 0.64 0.64 0.65 0.69 0.74 0.75 0.67 0.58 0.59 0.69 0.81 0.79 0.62 0.51 0.45 0.45 0.48 0.47 0.42 0.39 0.36 0.34 0.32 0.31 0.30 0.32 0.34 0.33 0.34 0.36 0.37 0.35", "r²SCAN, half a hole": "0.00 0.00 0.01 0.03 0.10 0.22 0.39 0.51 0.55 0.58 0.61 0.65 0.74 0.81 0.87 0.78 0.69 0.71 0.84 0.99 0.98 0.85 0.68 0.60 0.61 0.61 0.56 0.53 0.50 0.45 0.42 0.38 0.35 0.37 0.40 0.38 0.38 0.40 0.41 0.39 0.39", "LAK, whole hole": "0.00 0.00 0.00 0.02 0.11 0.24 0.36 0.52 0.62 0.64 0.65 0.65 0.69 0.74 0.75 0.66 0.58 0.59 0.69 0.83 0.77 0.58 0.49 0.43 0.43 0.46 0.45 0.39 0.35 0.34 0.32 0.31 0.29 0.29 0.32 0.34 0.34 0.34 0.35 0.35 0.34"}, "peaks_in_eV_(and_Mb)": {"r²SCAN, whole hole": "534.8 (0.75), 537.7 (0.83), 540.7 (0.48)", "r²SCAN, half a hole": "534.9 (0.87), 537.7 (1.01)", "LAK, whole hole": "534.8 (0.75), 537.6 (0.84), 540.7 (0.47)"}, "edge_eV": {"r²SCAN, whole hole": 530.62, "r²SCAN, half a hole": 530.58, "LAK, whole hole": 530.55}, "mean_energy_eV": {"r²SCAN, whole hole": 538.1, "r²SCAN, half a hole": 538.35, "LAK, whole hole": 538.01}}, "absorption_with_the_defect": {"cross-section_in_Mb_at_every_0.5_eV_from_528_eV": {"r²SCAN, whole hole": "0.00 0.00 0.00 0.01 0.14 0.41 0.44 0.37 0.42 0.48 0.52 0.64 0.85 0.91 0.78 0.67 0.62 0.53 0.47 0.52 0.65 0.64 0.52 0.46 0.44 0.45 0.48 0.46 0.43 0.39 0.38 0.35 0.31 0.28 0.26 0.29 0.33 0.38 0.45 0.53 0.57", "r²SCAN, half a hole": "0.00 0.00 0.00 0.02 0.13 0.41 0.62 0.51 0.39 0.39 0.46 0.63 0.82 0.91 0.89 0.88 0.81 0.67 0.60 0.69 0.80 0.75 0.65 0.58 0.55 0.58 0.59 0.57 0.51 0.46 0.43 0.39 0.34 0.30 0.32 0.35 0.37 0.42 0.50 0.55 0.57", "LAK, whole hole": "0.00 0.00 0.00 0.03 0.21 0.43 0.37 0.36 0.43 0.48 0.55 0.71 0.91 0.88 0.71 0.64 0.60 0.51 0.46 0.53 0.66 0.62 0.49 0.44 0.41 0.43 0.45 0.44 0.40 0.38 0.37 0.33 0.29 0.26 0.25 0.28 0.33 0.39 0.47 0.54 0.56"}, "peaks_in_eV_(and_Mb)": {"r²SCAN, whole hole": "530.8 (0.47), 534.4 (0.92), 538.2 (0.68), 541.0 (0.48)", "r²SCAN, half a hole": "531.0 (0.62), 534.6 (0.91), 538.1 (0.80), 540.9 (0.59)", "LAK, whole hole": "530.6 (0.43), 534.2 (0.93), 538.1 (0.67), 541.0 (0.45)"}, "edge_eV": {"r²SCAN, whole hole": 530.2, "r²SCAN, half a hole": 530.24, "LAK, whole hole": 530.07}, "mean_energy_eV": {"r²SCAN, whole hole": 538.33, "r²SCAN, half a hole": 538.42, "LAK, whole hole": 538.27}}, "change_from_the_perfect_film_eV": {"edge": {"r²SCAN, whole hole": -0.42, "r²SCAN, half a hole": -0.34, "LAK, whole hole": -0.48}, "mean energy": {"r²SCAN, whole hole": 0.23, "r²SCAN, half a hole": 0.06, "LAK, whole hole": 0.25}}, "run_times": ["r²SCAN ground state, with core levels and field gradients, in VASP, 2 runs (179 to 180 atoms): 703 to 738 s each on 16 vCPUs (AMD EPYC, Intel Xeon).", "r²SCAN single point with a core hole, and its absorption at that density, in VASP, 2 runs (179 to 180 atoms): 1,842 to 2,158 s each on 16 vCPUs (AMD EPYC, Intel Xeon).", "r²SCAN single point with half a core hole, and its absorption at that density, in VASP, 2 runs (179 to 180 atoms): 1,802 to 1,926 s each on 16 vCPUs (AMD EPYC).", "LAK single point with a core hole, and its absorption at that density, in VASP, 2 runs (179 to 180 atoms): 1,902 to 2,149 s each on 16 vCPUs (AMD EPYC).", "LAK ground state, with core levels and field gradients, in VASP, 2 runs (179 to 180 atoms): 792 to 827 s each on 16 vCPUs (Intel Xeon)."]}